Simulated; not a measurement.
{"formula": "AgCr3O8", "space_group": "C2/m", "property": "magnetic ground state among collinear orders", "method": {"name": "r²SCAN+U (U = 1 eV on Cr)", "program": "dft", "known_error": "On oxides and halides with a U in our tests, it told rightly whether a magnet has a net moment or is an antiferromagnet in 158 of 184, missed measured ordered moments by 0.3 μB on average, and gave an order to 10 of 11 that really have none. Its competing phases and elements may have used one too. Put on one zero, their energies agreed within 0.13 meV per atom in nine of ten, but about one magnetic run in fifty ended in another state."}, "notes": ["The moments are spins alone, and a site's is that within a sphere whose radius is about 0.4 of its atom's shortest bond.", "A label such as Cr1 counts that element's sites, in the structure's order.", "In our tests on oxides, the gap in r²SCAN with a U missed measured ones by 0.5 eV on average, and was about as often too wide as too narrow."], "caution": "Some of these results are doubtful; see the notes after them.", "values": {"magnetic_order": "antiferromagnetic", "kind_of_order_is_decided_in_this_method": true, "net_moment_μB_per_formula_unit": 0.0, "site_moments_μB": {"Cr1": [2.32, -2.32], "Cr2": [0.06, -0.06], "O1": [0.03, -0.03]}, "list_of_orders": [{"order": "the ground state's order (spins opposed in half of the Cr1–Cr1 pairs at 5.04 Å and all at 6.89 Å)", "energy_meV_per_magnetic_atom": -4.2}, {"order": "spins opposed in half of the Cr1–Cr1 pairs at 5.04 Å and none at 6.89 Å", "energy_meV_per_magnetic_atom": -4.2}, {"order": "spins opposed in none of the Cr1–Cr1 pairs at 5.04 Å and all at 6.89 Å", "energy_meV_per_magnetic_atom": 0.0}, {"order": "parallel spins", "energy_meV_per_magnetic_atom": 0}, {"order": "spins opposed in all of the Cr1–Cr1 pairs at 5.04 Å and none at 6.89 Å", "energy_meV_per_magnetic_atom": 8.6}]}, "structure": {"cell": {"a": 8.457, "b": 5.49, "c": 6.89, "beta": 92.21}, "sites": [["Ag", "2a", 0, 0, 0], ["Cr", "2c", 0, 0, 0.5], ["Cr", "4i", 0.3524, 0, 0.2784], ["O", "4i", 0.2248, 0, 0.4511], ["O", "4i", 0.261, 0, 0.0707], ["O", "8j", 0.0348, 0.2481, 0.7036]], "relaxed_in": "r²SCAN+U (U = 1 eV on Cr)", "starting_structure": "a calculated one from the Materials Project"}, "ground_state": {"method": "r²SCAN+U", "program": "dft", "energy_above_hull_meV_per_atom": 0}, "notes_on_the_results": {"notes": ["By their coarse meshes of k-points, the list's energies can be several meV off.", "Spins are opposed in half of the Cr1–Cr1 pairs at 5.04 Å and in all at 5.49 Å. The spins form alternating (1 1 −1) layers, 3.9 Å apart.", "This is the lowest state found from seven collinear starts. The list's distances and energies, per magnetic atom, are from rougher runs with fewer k-points, on the structure relaxed from parallel spins. With the full k-points, and relaxed only where that promised a gain, this state lies 4.1 meV per magnetic atom below parallel spins. Relaxing this order promised next to no gain, so its structure is the one to which the parallel start relaxed. The list leaves out further states, from +8.6 up. The atoms that count as magnetic here are 1/3 of the Cr."]}}